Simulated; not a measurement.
{"formula": "KLiCrCl6", "space_group": "C2", "property": "magnetocrystalline anisotropy and orbital moments", "method": {"name": "r²SCAN with spin–orbit coupling, in the projected form, by second variation", "program": "dft", "known_error": "Our tests hardly cover such a crystal, and so don't give its error. r²SCAN has no unique form for spins that can tilt. On 60 random magnets with small cells, in the DFT code but with older PAW data and coarser k-meshes, the spin–orbit part in its multicollinear form, which we trust less, differed from the projected form's by a median of 21%, and had the other sign for 6. In the projected form, second variation came within 10% of self-consistent runs for 56 of the 58 of those that had both."}, "notes": ["These values belong to the calculated collinear order, which may well not be the real one, and another order would have others.", "An element's sites are numbered as they come in the structure.", "The remaining notes are on the crystal's structure and ground state.", "In our tests on five chlorides and bromides, the gap in r²SCAN with a U was up to 1.5 eV too narrow.", "r²SCAN+U+rVV10 can choose the wrong magnetic order, or give one to a crystal that really has none.", "With a U, an order of the d orbitals can distort a crystal far more than it really does."], "caution": "Some of these results are doubtful; see the notes after them.", "structure": {"cell": {"a": 6.303, "b": 10.709, "c": 6.766, "beta": 90.03}, "sites": [["K", "2a", 0, 0, 0], ["Li", "2b", 0, 0.6705, 0.5], ["Cr", "2b", 0, 0.335, 0.5], ["Cl", "4c", 0.1373, 0.4897, 0.6954], ["Cl", "4c", 0.1715, 0.1873, 0.6978], ["Cl", "4c", 0.21, 0.8186, 0.7034]], "relaxed_in": "r²SCAN+U+rVV10 (U = 1 eV on Cr)", "starting_structure": "a calculated one from the Alexandria database"}, "values": {"anisotropy_constant_MJ_per_m3": 0.012, "anisotropy_energy_meV_per_magnetic_atom": 0.017, "easy_axis": "[4 0 −1]", "hard_axis": "b", "direction_is_clear_of_the_known_error": false, "spin_magnetisation_T": 0.1, "orbital_moments_μB": {"spins along [4 0 −1]": {"Cr": -0.039, "Cl1": 0.0, "Cl3": 0.007}, "spins along [0.29 0 1]": {"Cr": -0.045, "Cl1": 0.005, "Cl3": 0.003}}}, "ground_state": {"method": "r²SCAN+U+rVV10", "program": "dft", "energy_above_hull_meV_per_atom": 116, "magnetic_order": "ferromagnetic", "kind_of_order_is_decided_in_this_method": false}, "notes_on_the_results": {"notes": ["These values may be far off, even in sign, since it is an insulator whose Cr has 2 of one spin's d orbitals, and none of the other's, over 80% full.", "Spin–orbit coupling is added to the collinear state by second variation. In r²SCAN the spin moments within atomic spheres are Cr 2.10, Cl1 −0.06, Cl3 −0.05, Cl2 −0.03 μB. This calculation leaves out the U, so its moments and gap differ from the ground state's. Without spin–orbit coupling, and on a rough k-mesh, the gap is about 0.3 eV.", "The easiest direction comes out as [4 0 −1]. Spins along [0.29 0 1] cost 0.017 meV per magnetic atom more, and along b, the hardest, 0.466. The barrier between the first two is K = 0.0122 MJ/m³, to within about 0.0067 from the k-points and their smearing. K is too near its error, so which direction is easier isn't settled.", "In meV per magnetic atom, the energy along [0.29 0 1] less that along [4 0 −1] is made of +0.0163 from spin–orbit coupling in second variation and +0.0012 from the dipolar fields between the atoms (without a sample's shape). Half the change in each element's spin–orbit energy is K −0.0002, Li +0.0000, Cr −0.0213, Cl +0.0328. That splits what two elements cause together equally between them, and would add up to the first part if second order were exact.", "Orbital moments are means over a site's atoms, projected on orthogonalised (Löwdin) atomic orbitals, in second variation, and positive where parallel to the atom's spin.", "The anisotropy field 2|K|/M would be 0.301 T and the hardness 1.21, but no field, magnetic hardness or energy product is given as a value, since K's sign isn't settled.", "The dipolar part is summed over the spin density of the run without spin–orbit coupling. It leaves out each atom's field on itself, taking an atom to be all the points that lie nearest to it. With touching spheres as the atoms, it would be +0.0008 meV per magnetic atom, in place of +0.0012.", "In its projected form, r²SCAN sees the spin density only along the direction that is being tested, so a tilt of the spins away from that direction has no exchange field.", "The finest k-mesh has 504 points, with a smearing of 0.05 eV. The directions are compared by their free energies at that smearing. The PAW data and the cutoff, of 528 eV, are the defaults of the DFT code.", "The anisotropy is for 0 K, and includes the dipolar energy. We haven't tested the orbital moments against measurements. The anisotropy belongs to the distorted crystal, and can be quite different in space group P312, with which the relaxation began.", "The remaining notes are on the crystal's structure and ground state.", "The crystal's relaxation began in space group P312 with 9 atoms in the primitive cell, and didn't keep that symmetry.", "The magnetic order is undecided, since the lowest states are too close to rank with confidence."]}, "run_times": {"this_property": ["r²SCAN single point (9 atoms, 63 k-points, spin-polarised): 42 s on 4 vCPUs (Intel Xeon).", "NumPy and SciPy, dipolar sum over the spin density: 14 s on 4 vCPUs (Intel Xeon).", "r²SCAN single point with force-theorem magnetic anisotropy, continued from the converged state (9 atoms, 63 k-points, 504-point k-mesh for the non-self-consistent bands, spin-polarised): 4.5 min on 4 vCPUs (Intel Xeon).", "Together these used 22 vCPU-minutes."]}}